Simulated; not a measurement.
{"formula": "SiAs2", "space_group": "Pa-3", "property": "relaxed structure and ground state", "method": {"name": "MS2", "program": "VASP 6.6.1", "in_general": "The crystal is relaxed with density functional theory in VASP, a plane-wave PAW code, using MS2, a meta-GGA functional, with spin. DFT starts from a learned potential's guess (PET-MAD or PET-OMat) where that lies near the starting structure, and from the starting structure too where the guess goes far. A few collinear magnetic orders are tried wherever a moment survives, and the relaxation keeps the starting symmetry unless such an order lowers it. All this is at 0 K, for perfectly ordered crystals, without zero-point energy, spin–orbit coupling, a Hubbard U or long-range dispersion forces. VASP gives the energies, forces and stresses, and our own optimiser moves the atoms and the cell, with the stress corrected for the finite cutoff. In our tests, runs on one structure settled in states up to 0.17 eV per atom apart, and volumes were up to 8% too small."}, "values": {"volume_Å3_per_atom": 17.72, "density_g_per_cm3": 5.56, "formation_energy_eV_per_atom": 0.009, "band_gap_eV": 0.0, "magnetic_order": "none"}, "structure": {"cell": {"a": 5.969}, "sites": [["Si", "4a", 0, 0, 0], ["As", "8c", 0.3844, 0.3844, 0.3844]], "relaxed_in": "MS2", "starting_structure": "a calculated one from the Materials Project", "before_relaxation": {"space_group": "Pa-3", "cell": {"a": 6.104}, "sites": [["Si", "4a", 0, 0, 0], ["As", "8c", 0.3843, 0.3843, 0.3843]]}}, "notes_on_the_results": {"notes": ["Relaxed SiAs₂: space group Pa-3, 12 atoms in the primitive cell, 17.72 Å³ per atom, 5.56 g/cm³", "Neighbours: Si has 6 As at 2.49 Å [SiAs₆ octahedron, angles 86 to 94°]. As has 1 As at 2.39 Å and 3 Si at 2.49 Å.", "Formation energy: 0.009 eV per atom, from Si (space group Fd-3m) and grey As (space group R-3m).", "Magnetism: no moments survive from a start with parallel spins.", "Band gap (MS2): none, as the valence and conduction bands overlap, by at least 0.65 eV. The density of states at the Fermi level, averaged over about 0.1 eV, is 0.14 per eV per atom."]}, "run_times": {"this_calculation": ["VASP, MS2 single point, 2 runs (12 atoms): 1.9 min (3×3×3 k-mesh, spin-polarised, light settings) and 2.4 min (250 k-points) on 4 vCPUs (AMD EPYC).", "The learned potential PET-OMat, finite-difference Hessian to precondition DFT's relaxation (12 atoms): 11 s on 4 vCPUs (Intel Xeon).", "VASP, MS2 relaxation (12 atoms, 5×5×5 k-mesh, 4 steps): 4.8 min on 16 vCPUs (AMD EPYC).", "VASP, MS2 single point with band energies (12 atoms, 250 k-points, bands at 127 k-points): 5.8 min on 16 vCPUs (AMD EPYC).", "Together these used 3.1 vCPU-hours."]}}